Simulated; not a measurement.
{"formula": "Sc3BO6", "space_group": "Cmc2_1", "property": "lattice thermal conductivity", "of": {"temperature_K": 600}, "method": {"name": "the phonons' Boltzmann equation with three-phonon, four-phonon and isotope scattering, and wave-like tunnelling between branches, on forces from r²SCAN", "program": "The DFT code, phono3py 4.13 and FourPhonon 1.3, with our own scripts for the force constants", "known_error": "In our test of r²SCAN near 300 K on 44 crystals that are bonded in three dimensions, it lay typically 13% above single crystals' measured values and 50% above polycrystals', and one in ten was off by a factor of 2."}, "notes": ["The crystal is taken as perfectly ordered, and any mixing of its elements on one kind of site, as in a solid solution, would usually lower the conductivity, and greatly if their masses differ widely.", "The conductivity is a mean over directions, for the perfect lattice as it is at 0 K, whether or not that survives to this temperature.", "The force constants were fitted to the forces in 70 randomly displaced supercells, with Born charges found by perturbation theory with r²SCAN.", "The strongest bonds set the cubic forces' share, which says little of a loosely held atom.", "The carriers' medians are weighted by the heat that each mode carries, and that of the free path needn't be the product of the other two. These medians follow whichever modes still carry the heat, so more scattering can raise them.", "Branches are counted from the lowest at each wavevector.", "The phonons' mesh has 270 wavevectors, and a listed mode's share of the heat is that of all its equivalent wavevectors together. The modes nearest Γ also stand for the longer waves that the mesh misses, so their shares, and those of the lowest frequencies, depend on the mesh.", "Tunnelling between branches is in the conductivity, and is left out of the shares of the heat and of the medians.", "An element's sites are numbered in the order in which the structure lists them.", "Wavevectors q are in the reciprocal axes of the conventional cell. After ≡ comes the shortest equivalent one.", "The remaining notes are on the crystal's structure and ground state.", "The gap in r²SCAN is typically 20 to 30% too narrow, by our tests."], "values": {"conductivity_W_per_m_K": 3.4, "conductivity_by_axis_W_per_m_K": {"a": 3.4, "b": 2.4, "c": 4.4}, "isotopically_pure_conductivity_W_per_m_K": 3.4, "conductivity_in_100_nm_grains_W_per_m_K": 3.0, "conductivity_by_axis_within_one_100_nm_grain_W_per_m_K": {"a": 2.9, "b": 2.3, "c": 3.9}, "frequency_below_which_heat_is_carried_in_100_nm_grains_cm-1": {"50%": 104, "90%": 453}, "percent_of_heat_by_the_lowest_three_branches_in_100_nm_grains": 65, "lattice_thermal_diffusivity_mm2_per_s": 0.93, "isochoric_heat_capacity_MJ_per_m3_K": 3.67, "heat_carriers": {"median_free_path_nm": 9.6, "median_speed_km_per_s": 4.2, "median_lifetime_ps": 1.9, "percent_of_heat_capacity_that_carries_half_the_heat": 0.58}, "frequency_below_which_heat_is_carried_cm-1": {"50%": 95, "90%": 399}, "percent_of_heat_by_frequency_cm-1": {"0 to 100": 55, "100 to 200": 24, "200 to 300": 8, "300 to 400": 4, "400 to 500": 3, "500 to 600": 3, "over 600": 4}, "percent_of_heat_by_branch": {"1": 15, "2": 30, "3": 25, "4": 4, "5": 2, "6": 1, "7 to 60": 23}, "modes_that_carry_the_most_heat": [{"branch": 3, "at": "q = (0, 0, 1/9)", "equivalent_wavevectors": 2, "frequency_cm-1": 76, "speed_km_per_s": 9.6, "lifetime_ps": 7.9, "percent_of_heat": 6.8}, {"branch": 3, "at": "q = (1/5, 0, 0)", "equivalent_wavevectors": 2, "frequency_cm-1": 76, "speed_km_per_s": 9.0, "lifetime_ps": 6.5, "percent_of_heat": 5.5}, {"branch": 2, "at": "q = (1/5, 0, 1/9)", "equivalent_wavevectors": 4, "frequency_cm-1": 61, "speed_km_per_s": 5.3, "lifetime_ps": 9.7, "percent_of_heat": 5.0}, {"branch": 3, "at": "q = (1/5, 0, 1/9)", "equivalent_wavevectors": 4, "frequency_cm-1": 98, "speed_km_per_s": 8.1, "lifetime_ps": 2.7, "percent_of_heat": 3.2}, {"branch": 2, "at": "q = (1/5, 1/3, 1/9)", "equivalent_wavevectors": 8, "frequency_cm-1": 78, "speed_km_per_s": 4.7, "lifetime_ps": 3.6, "percent_of_heat": 3.0}, {"branch": 2, "at": "q = (1/5, 1/3, 0)", "equivalent_wavevectors": 4, "frequency_cm-1": 71, "speed_km_per_s": 5.2, "lifetime_ps": 4.0, "percent_of_heat": 2.5}, {"branch": 2, "at": "q = (0, 1/3, 1/9)", "equivalent_wavevectors": 4, "frequency_cm-1": 70, "speed_km_per_s": 4.9, "lifetime_ps": 4.3, "percent_of_heat": 2.4}, {"branch": 3, "at": "q = (0, 1/3, 1/9)", "equivalent_wavevectors": 4, "frequency_cm-1": 106, "speed_km_per_s": 7.4, "lifetime_ps": 1.9, "percent_of_heat": 2.3}], "heat_capacity_weighted_anharmonic_linewidth_percent_of_frequency": 3.8, "cubic_forces_at_classical_thermal_displacements_percent_of_harmonic": 17, "four_phonon_percent_of_heat_carrying_phonons_scattering": 11, "tunnelling_percent_of_conductivity": 30}, "structure": {"cell": {"a": 8.159, "b": 10.212, "c": 4.84}, "sites": [["Sc", "4a", 0, 0.1021, 0], ["Sc", "8b", 0.1903, 0.3933, 0.0569], ["B", "4a", 0, 0.3044, 0.6066], ["O", "4a", 0, 0.2942, 0.3001], ["O", "4a", 0, 0.4411, 0.72], ["O", "8b", 0.1447, 0.24, 0.742], ["O", "8b", 0.1617, 0.0198, 0.281]], "relaxed_in": "r²SCAN", "starting_structure": "a calculated one from the Alexandria database"}, "ground_state": {"method": "r²SCAN", "program": "dft", "energy_above_hull_meV_per_atom": 56, "magnetic_order": "none"}, "notes_on_the_results": {"notes": ["The conductivity would be 9% higher without four-phonon scattering, and unchanged in the relaxation-time approximation.", "Our own correction for the longest sound waves, which phono3py's mesh samples poorly, gives 11% of the conductivity.", "The grains' walls are taken to scatter every phonon. The conductivity in grains includes 1.0 W/(m K) of tunnelling, which was calculated again with the walls' scattering added to the modes' widths. The values by axis within one grain include tunnelling.", "Tunnelling isn't calculated again for the mean values without four-phonon scattering and with one isotope of each element, but is held at 1.0 W/(m K).", "By the fitted force constants, the lowest optical mode at Γ is 155 cm⁻¹, with 50% of its kinetic energy on O (18% on O2 and 18% on O4) and 48% on Sc (44% on Sc1); and the lowest mode of the waves that double the cell, at the zone-boundary point q = (1, 0, 0) ≡ (0, 1, 0), is 60 cm⁻¹, with 61% of its kinetic energy on Sc (60% on Sc2) and 34% on O (13% on O3 and 11% on O2). A mode can be low because its atoms are heavy, so these shares needn't show which atom is held most loosely.", "A separate calculation of its harmonic spectrum, by frozen waves, found no imaginary mode at its own wavevectors."]}, "run_times": {"this_property": ["Drawing of randomly displaced supercells: 2 s on 4 vCPUs (Intel Xeon).", "r²SCAN single point, 62 runs: from 6 s (60 atoms, 2×2×2 k-mesh) to 18 s (60 atoms, 18 k-points) on 16 vCPUs (AMD EPYC), summing to 12 min.", "r²SCAN single point, 12 runs: from 10 s (60 atoms, 4 k-points) to 20 s (100 atoms, 2 k-points) on 4 vCPUs (AMD EPYC), summing to 3.2 min.", "r²SCAN DFPT permittivity and Born charges with their ground state (20 atoms, 54 k-points, further k-points of its own for the field's response): 23 s on 4 vCPUs (Intel Xeon 6975P-C).", "phono3py and FourPhonon, phonon Boltzmann transport with three-phonon scattering and randomly sampled four-phonon processes, after a fit of force constants to given forces (20 atoms, 270 three-phonon q-points): 6.3 min on 16 vCPUs (AMD EPYC).", "Together these used 5.2 vCPU-hours."]}}